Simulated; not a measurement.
{"formula": "Pd3AuGa4", "space_group": "R3", "property": "optical response and colour of a metal", "method": {"name": "r²SCAN", "program": "dft", "known_error": "In our tests on 21 metals, its reflectance near 633 nm missed the measured one by 4 percentage points in the median, but by 19 to 28 in copper, TiN and AuAl₂, and in an earlier test by 38 in VN."}, "notes": ["The spectrum is that of independent particles, without local fields or spin–orbit coupling. The free electrons' damping isn't calculated, but taken as 0.1 eV. The transitions between bands are smeared by 0.1 eV, and their lifetimes, which would smooth peaks and dips, are left out.", "A reflectance is a flat surface's at normal incidence, and the colour is that of its mirror reflection in daylight. They and ε are means over polarisations. The film is free-standing and has that mean ε, and the sunlight is AM1.5G. The sphere is far smaller than the wavelength, and a value for a range is a mean over photon energy.", "The lowest plasmon is taken as the first energy at which ε₁ rises through zero with an ε₂ under 2, or under 5 if that zero is sharp. The strongest peak of energy loss can lie far higher. Over 8 eV ε₁ often grazes zero, so the plasmon can be many eV wide, and another zero could have counted. Its energy hasn't been tested against measurement."], "values": {"unscreened_plasma_energy_of_free_electrons_eV": 4.92, "least_unscreened_plasma_energy_over_polarisations_eV": 4.82, "polarisation_of_plasmon_and_onset": "none, as they are those of the mean ε", "lowest_plasmon_eV": 13.58, "interband_onset_eV": null, "reflectance_percent": {"450 nm": 58, "550 nm": 62, "633 nm": 61, "650 nm": 61}, "permittivity_at_633_nm": {"ε1": 1.2, "ε2": 33}, "interband_ε2": {"0.5 eV": 16, "0.75 eV": 22, "1 eV": 25, "1.25 eV": 23, "1.5 eV": 28, "2 eV": 33, "3 eV": 15, "5 eV": 7.1}, "colour_CIELAB": {"L*": 83, "a*": -1, "b*": 4, "C*": 4}, "sunlight_absorbed_by_an_opaque_piece_percent": 41, "daylight_through_a_10_nm_film_percent": 16, "width_of_hyperbolic_range_eV": 0.0, "absorption_of_a_small_sphere_in_water_um2_per_um3": {"400 to 700 nm": 13, "700 to 1350 nm": 4.3}, "mean_interband_ε2_from_800_to_2500_nm": 23}, "structure": {"cell": {"a": 7.001, "c": 8.603}, "sites": [["Pd", "9b", 0.0242, 0.7581, 0], ["Au", "3a", 0, 0, 0.5231], ["Ga", "3a", 0, 0, 0.2167], ["Ga", "9b", 0.1017, 0.4009, 0.4412]], "relaxed_in": "r²SCAN", "starting_structure": "a calculated one, made by putting other elements into a structure from the Materials Project or the Crystallography Open Database and relaxing it with the learned potential PET-OMat"}, "ground_state": {"method": "r²SCAN", "program": "dft", "energy_above_hull_meV_per_atom": 17, "magnetic_order": "none"}, "notes_on_the_results": {"notes": ["The free electrons' plasma energy is 4.92 eV (5.0 across c and 4.8 along c). The mean ε₁ first rises through zero at 0.90 eV, but with an ε₂ of 28 that is too damped to count as a plasmon. The lowest zero that is sharp, or has little loss, is the plasmon at 13.58 eV.", "Up to 8 eV, the mean ε₂ of the transitions between bands has a local peak of 33 at 1.8 eV. It is already over 1 at 0.3 eV, the lowest energy that is looked at, so no onset is given. A clear window, in which it stays under 1 just above the plasmon, is looked for only where the plasmon lies under 5 eV.", "At 633 nm, by axis, ε is −1.6 + 33i across c and 6.8 + 34i along c. Depending on the polarisation, it reflects 62% across c and 59% along c, a contrast of 3 points.", "The absorption of a small sphere of it in water has no strong, clear peak between 0.5 and 5 eV, but rises to 64 μm² per μm³ by 5 eV. The sphere's plasmon needs ε₁ near −3.5 and a small ε₂.", "From 1.88 eV to 2.08 eV, ε₁ is negative for one polarisation and positive for another. But to count as hyperbolic it has to be larger in size than ε₂ in both, and no such range is 0.05 eV wide. Within that stretch it comes nearest at 2.02 eV, where ε is −3.3 + 32i across c and 3.7 + 34i along c."]}, "run_times": {"this_property": ["r²SCAN single point with independent-particle optics (8 atoms, 432 k-points, 117 bands, k·p interpolation between the k-points): 89 s on 4 vCPUs (AMD EPYC)."]}}